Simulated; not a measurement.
{"formula": "Cs2RhO3", "space_group": "Cmcm", "property": "effective masses", "method": {"name": "r²SCAN+rVV10 without spin–orbit coupling or phonons, as the bare bands' conductivity masses, averaged over each edge's carriers at 300 K", "program": "The DFT code and BoltzTraP2 26.3.1"}, "notes": ["A carrier's mass is the harmonic mean over directions.", "The distance to the next band is the least at one k-point, among the states within 0.1 eV of the edge.", "The moments are held in their order, which a real crystal may have lost at 300 K. Another order, even of nearly the same energy, can halve or double a heavy mass.", "Values are capped at 50 mₑ. A heavier mass is only rough, and the interpolation's noise can make it far too light.", "Coordinates of k are in the reciprocal axes of the conventional cell.", "The remaining notes are on the crystal's structure and ground state.", "Without a U, the gap in r²SCAN+rVV10 of a compound with moments on an open d shell can be several times too narrow.", "r²SCAN+rVV10 can choose the wrong magnetic order, or give one to a crystal that really has none."], "caution": "Some of these results are doubtful; see the notes after them.", "values": {"electron_mass_mₑ": "over 50", "electron_masses_by_direction_mₑ": {"along c": "over 50", "along a": "over 50", "along b": "over 50"}, "electron_density_of_states_mass_mₑ": 27, "effective_density_of_conduction_states_at_300_K_per_cm3": 3.5e+21, "conduction_bottom_at": "zone-boundary point k = (0, 1, 0.5)", "distance_to_the_next_conduction_band_of_its_spin_eV": 0.45, "hole_mass_mₑ": 28, "hole_masses_by_direction_mₑ": {"along c": 13, "along b": 48, "along a": "over 50"}, "hole_density_of_states_mass_mₑ": 16, "effective_density_of_valence_states_at_300_K_per_cm3": 1.6e+21, "valence_top_at": "Γ", "distance_to_the_next_valence_band_of_its_spin_eV": 0.28}, "structure": {"cell": {"a": 6.651, "b": 11.852, "c": 8.138}, "sites": [["Cs", "4a", 0, 0, 0], ["Cs", "4c", 0, 0.3266, 0.25], ["Rh", "4c", 0, 0.6674, 0.25], ["O", "4c", 0, 0.8198, 0.25], ["O", "8g", 0.2402, 0.6052, 0.25]], "relaxed_in": "r²SCAN+rVV10", "starting_structure": "a calculated one from the Alexandria database"}, "ground_state": {"method": "r²SCAN+rVV10", "program": "dft", "energy_above_hull_meV_per_atom": 120, "magnetic_order": "antiferromagnetic", "kind_of_order_is_decided_in_this_method": false}, "notes_on_the_results": {"notes": ["Electrons, whose edge lies at the zone-boundary point k = (0, 1, 0.5): 71 mₑ along c, 300 along a and 870 along b, with a harmonic mean of 160. Their density-of-states mass, with all bands and valleys, is 27.0 mₑ. At the edge's own wavevector, the next band of its spin lies 0.86 eV higher. Among the states within 0.1 eV of the edge, that vertical distance falls to about 0.45 eV.", "Holes, whose edge lies at Γ: 12.9 mₑ along c, 48.3 along b and 140 along a, with a harmonic mean of 28.4. Their density-of-states mass, with all bands and valleys, is 15.8 mₑ. At the edge's own wavevector, the next band of its spin lies 0.39 eV lower. Among the states within 0.1 eV of the edge, that vertical distance falls to about 0.28 eV.", "The gap of these bands, 0.65 eV, is well under HSE06's, 2.08, so their edges may be other states than the real ones, or have other shapes.", "The remaining notes are on the crystal's structure and ground state.", "The crystal's relaxation began in space group P6_3/mmc with 12 atoms in the primitive cell, and didn't keep that symmetry.", "Learned potentials relaxed some other structures of this formula and put them higher, and DFT didn't calculate them, so one may still be lower.", "Against the structure on which the magnetic orders were first compared, the lowest one's relaxation strains the crystal by up to 2.0% and shifts atoms by up to 0.19 Å.", "The ground state leaves out spin–orbit coupling, which is strong on Rh, and can change or remove the moments, and with them the order and any gap."], "on_the_method": {"known_error": "We have no test on magnets or on bands as narrow as its electrons' and holes', whose masses depend strongly on the functional, and whose real carriers often hop as small polarons."}}, "run_times": {"this_property": ["r²SCAN+rVV10 single point with band energies, 4 runs (12 atoms, 144 k-points, spin-polarised): from 28 s (bands at 37 k-points) to 73 s (bands at 320 k-points) on 16 vCPUs (Intel Xeon), summing to 3.6 min.", "BoltzTraP2, band interpolation and Boltzmann transport (12 atoms, 8 bands, 91 irreducible k-points): 4 s on 4 vCPUs (Intel Xeon).", "Together these used 58 vCPU-minutes."]}}